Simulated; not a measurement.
{"formula": "MgSnTe2", "space_group": "P3m1", "property": "effective masses", "method": {"name": "r²SCAN+rVV10 without spin–orbit coupling or phonons, as the bare bands' conductivity masses, averaged over each edge's carriers at 300 K", "program": "The DFT code and BoltzTraP2 26.3.1", "known_error": "In our tests against HSE06 with spin–orbit coupling, r²SCAN's mean masses were 8% off for the electrons of 12 semiconductors and 13% off for the holes of nine, which were mostly too light."}, "notes": ["A carrier's mass is the harmonic mean over directions.", "The distance to the next band is the least at one k-point, among the states within 0.1 eV of the edge.", "Spin–orbit coupling on its heavy atoms can change the masses markedly.", "Coordinates of k are in the reciprocal axes of the conventional cell.", "The remaining notes are on the crystal's structure and ground state.", "The gap in r²SCAN+rVV10 is typically 20 to 30% too narrow, by our tests.", "With spin–orbit coupling a gap in r²SCAN+rVV10 is usually too narrow, so it needn't be nearer the real one than the gap without."], "values": {"electron_mass_mₑ": 0.39, "electron_masses_by_direction_mₑ": {"in the ab plane": 0.27, "along c": 3.5}, "electron_density_of_states_mass_mₑ": 0.99, "effective_density_of_conduction_states_at_300_K_per_cm3": 2.5e+19, "conduction_bottom_at": "A", "distance_to_the_next_conduction_band_eV": 0.7, "hole_mass_mₑ": 0.66, "hole_masses_by_direction_mₑ": {"in the ab plane": 0.66, "along c": 0.65}, "hole_density_of_states_mass_mₑ": 2.6, "effective_density_of_valence_states_at_300_K_per_cm3": 1e+20, "valence_top_at": "near k = (0.05, 0.06, 0.48)", "distance_to_the_next_valence_band_eV": 1.08}, "structure": {"cell": {"a": 4.5, "c": 7.692}, "sites": [["Mg", "1a", 0, 0, 0], ["Sn", "1b", "1/3", "2/3", 0.4368], ["Te", "1a", 0, 0, 0.6367], ["Te", "1c", "2/3", "1/3", 0.1336]], "relaxed_in": "r²SCAN+rVV10", "starting_structure": "a calculated one from the Alexandria database"}, "ground_state": {"method": "r²SCAN+rVV10", "program": "dft", "energy_above_hull_meV_per_atom": 62, "magnetic_order": "none"}, "run_times": {"this_property": ["r²SCAN+rVV10 single point with band energies, 5 runs (4 atoms, 75 k-points): from 5 s (bands at 1 k-point) to 16 s (bands at 266 k-points) on 4 vCPUs (AMD EPYC), summing to 58 s.", "r²SCAN+rVV10 single point with band energies, 2 runs (4 atoms, 75 k-points, bands at 320 k-points): 8 to 10 s each on 16 vCPUs (AMD EPYC).", "BoltzTraP2, band interpolation and Boltzmann transport (4 atoms, 2 bands, 797 irreducible k-points): 34 s on 4 vCPUs (AMD EPYC).", "Together these used 11 vCPU-minutes."]}}